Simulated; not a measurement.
{"property": "migration barrier of a dopant or an impurity", "host": "NiSi2", "host_structure": "fluorite-type", "guest": "Ta", "defect": "Ta on a site of Ni, paired with a vacancy of Ni", "definition": "The highest point of the lowest path that was found on which the guest can travel without end in at least one direction, counted from the defect's lowest form (a form is a relaxed local minimum). As for diffusion in equilibrium, the path needn't pass through that form, though a guest that starts there has to get out of it first. In r²SCAN that form isn't the plain pair here, but the same atoms rearranged: Ta 0.9 Å from a site of Ni, with a site of Si empty 2.3 Å from its own, and a host atom on another element's site. Only paths on which the vacancy stays within 5.3 Å of the guest's site count, so the path has any way that the vacancy needs round the guest as well as their exchange. At most one host atom may be on a site of another element, and it has to stay near the guest. It leaves out the energy to form the vacancy.", "method": "Plane-wave PAW DFT in our DFT code, on the host's r²SCAN lattice, with the supercell fixed and all atoms free. Forms were relaxed from many starts and joined by climbing-image elastic bands, in r²SCAN at 420 eV, in 96 sites with 2×2×2 k-points. In all it took 69 relaxations and 73 bands in r²SCAN. r²SCAN's barrier is from single points on the deciding structures, at 520 eV with 4×4×4 k-points. It has no spin polarisation. There is no zero-point, thermal, spin–orbit or added dispersion term.", "known_errors": "r²SCAN missed 10 measured activation energies of solutes in Cu and Al by 0.23 eV on average (at worst 0.56 too low). No other host was checked. The search can miss a lower form or path. A second one, with other random starts and twice the effort, moved 3 of 97 barriers by over 0.1 eV. VASP, on the same structures, came within 0.02 eV of 18 r²SCAN barriers of closed-shell defects in hosts with a gap, on average, and 0.11 at worst.", "doubts": ["Some of these results are doubtful; see the notes after them."], "migration_barrier_eV": {"r2SCAN": 2.77}, "r2SCAN_barrier_is_for_travel": "in all three dimensions", "highest_hop_in_which_the_guest_moves": {"top_over_the_lowest_form_eV": {"r2SCAN": 2.7}, "top_over_its_own_lower_end_in_r2SCAN_as_relaxed_eV": 2.66}, "directions": {"about": "These are r²SCAN's as relaxed, and those by extent count from form A. Directions and planes are in the conventional cell, and stand for their equivalents, which together may span more dimensions than one path does. All but the lowest had a lighter search, and so are upper bounds.", "r2SCAN_barriers_by_extent_of_travel_eV": {"in all three dimensions": 2.74}, "r2SCAN_top_of_the_lowest_path_over_the_lowest_pair_with_no_antisite_eV": 2.58}, "path": {"about": "Structures and energies here are r²SCAN's as relaxed, before the final single points, and energies count from form A. A letter stands for all of a form's copies by symmetry, and a hop may be taken either way. Up to five of the lowest forms are listed, with those on the path. Other atoms than those named may lie well off their sites.", "forms": {"A": {"r2SCAN_energy_eV": 0.0, "is": "Ta 0.9 Å from a site of Ni, with a site of Si empty 2.3 Å from its own, and a host atom on another element's site. Nearest to the guest are 3 Si at 2.46 Å, 3 Si at 2.67 to 2.69 Å and 2 Si at 2.94 to 2.96 Å."}, "B": {"r2SCAN_energy_eV": 0.16, "is": "Ta between the sites, which leaves two sites empty, 3.8 Å apart. Nearest to the guest are 8 Si at 2.47 to 2.60 Å and 5 Ni at 2.78 to 2.81 Å."}, "C": {"r2SCAN_energy_eV": 0.31, "is": "Ta between the sites, which leaves two sites empty, 3.8 Å apart. Nearest to the guest are 8 Si at 2.48 to 2.54 Å and at least 4 Ni at 2.79 Å."}, "D": {"r2SCAN_energy_eV": 0.34, "is": "Ta 0.4 Å from a site of Ni, with a site of Ni empty 3.8 Å from its own. Nearest to the guest are 8 Si at 2.46 to 2.66 Å."}, "E": {"r2SCAN_energy_eV": 0.47, "is": "Ta between the sites, which leaves two sites empty, 2.3 Å apart, and a host atom on another element's site. Nearest to the guest are 8 Si at 2.49 to 2.58 Å and at least 4 Ni at 2.77 to 2.84 Å."}, "F": {"r2SCAN_energy_eV": 0.53, "is": "Ta between the sites, which leaves two sites empty, 2.3 Å apart, and a host atom on another element's site. Nearest to the guest are 8 Si at 2.48 to 2.58 Å and 5 Ni at 2.78 to 2.85 Å."}, "G": {"r2SCAN_energy_eV": 1.67, "is": "Ta between the sites, which leaves two sites empty, 2.3 Å apart, and a host atom on another element's site. Nearest to the guest are 8 Si at 2.49 to 2.57 Å and 5 Ni at 2.75 to 2.85 Å."}}, "hops": [{"hop": 1, "between": ["A", "E"], "largest_moves": "Ta by 2.3 Å", "r2SCAN_energies_along_it_eV": [0.0, 0.14, 0.81, 2.06, 2.66, 1.87, 0.71, 0.47]}, {"hop": 2, "between": ["C", "E"], "largest_moves": "Si by 2.3 Å", "r2SCAN_energies_along_it_eV": [0.31, 0.55, 1.0, 1.25, 1.0, 0.65, 0.47]}, {"hop": 3, "between": ["E", "G"], "largest_moves": "Ni by 1.9 Å", "r2SCAN_energies_along_it_eV": [0.47, 0.84, 1.81, 2.32, 2.11, 1.84, 1.72, 1.67]}, {"hop": 4, "between": ["G", "F"], "largest_moves": "Ni by 2.6 Å", "r2SCAN_energies_along_it_eV": [1.67, 1.73, 1.97, 2.53, 2.74, 2.36, 1.67, 0.8, 0.53], "is_the_highest": true}], "a_sequence_of_hops_that_repeats": [1, 2, 2, 3, 4, 4, 3, 1], "at_the_highest_saddle": "Nearest to the guest are 8 Si at 2.47 to 2.61 Å and 5 Ni at 2.57 to 2.84 Å."}, "r2SCAN_as_relaxed_by_sites_in_the_supercell_eV": {"96": 2.74}, "structures": {"about": "The cells are the host's r²SCAN ones. The atoms are those within 4.5 Å of the guest, in Å from it, as r²SCAN relaxed them. The saddle needn't lie beside the lowest form.", "space_group": "Fm-3m (225)", "conventional_cell_ang": [[5.386, 0.0, 0.0], [0.0, 5.386, 0.0], [0.0, 0.0, 5.386]], "supercell_ang": [[0.0, 0.0, 10.772], [10.772, 0.0, 0.0], [0.0, 10.772, 0.0]], "lowest_form": ["Ta 0.00 0.00 0.00", "Si 0.94 -2.08 -0.91", "Si -2.08 0.94 -0.91", "Si 0.85 0.85 2.15", "Si -1.78 -1.78 -0.90", "Si 0.90 -1.80 1.79", "Si -1.80 0.90 1.79", "Si -1.69 -1.69 1.71", "Si 2.06 2.06 0.50", "Ni 2.19 -0.64 -2.19", "Ni -0.64 2.19 -2.19", "Si 0.78 0.78 -3.34", "Si 3.48 0.71 -0.86", "Si 0.71 3.48 -0.86", "Ni -0.52 -3.30 -2.21", "Ni -3.30 -0.52 -2.21", "Ni 2.23 -3.30 0.55", "Ni -3.30 2.23 0.55", "Ni 2.21 -0.54 3.33", "Ni -0.54 2.21 3.33", "Si 0.82 -1.91 -3.54", "Si -1.91 0.83 -3.54", "Si 3.55 -1.92 -0.81", "Si -1.92 3.55 -0.81", "Si 3.58 0.79 1.98", "Si 0.79 3.58 1.98", "Si -1.88 -1.88 -3.50", "Si 3.52 -1.89 1.90", "Si -1.90 3.52 1.90", "Ni -3.13 -3.13 0.49", "Ni -0.49 -3.14 3.17", "Ni -3.14 -0.49 3.17"], "highest_saddle": ["Ta 0.00 0.00 0.00", "Si -1.46 -1.30 -1.51", "Si 1.77 -1.13 -1.32", "Si -1.44 -1.24 1.61", "Si -1.39 1.53 -1.41", "Si -1.39 1.54 1.48", "Ni 2.26 -0.51 1.13", "Si 0.20 -2.56 0.17", "Si 1.42 1.53 1.55", "Si 1.54 1.54 -1.43", "Ni -2.73 0.09 0.06", "Ni 0.10 0.10 -2.75", "Ni 0.10 2.80 0.04", "Ni 0.01 0.16 2.83", "Si -1.35 -3.93 -1.34", "Si 1.51 -1.27 3.89", "Si 3.94 1.25 1.41", "Si -4.00 -1.25 -1.34", "Si 1.47 -3.93 -1.37", "Si -1.27 -1.25 -4.05", "Si 3.98 1.41 -1.31", "Si -1.37 -3.98 1.43", "Si -4.03 -1.26 1.41", "Si 1.61 -3.85 1.57", "Si -1.29 1.48 -4.01", "Si -4.02 1.46 -1.30", "Si 4.14 -1.21 -1.26", "Si 1.43 -1.24 -4.07", "Si -1.29 -1.24 4.12"]}, "notes_on_the_results": {"doubts": ["In r²SCAN the search met a form with two or more host atoms on other elements' sites, 1.7 eV under the path's top. It doesn't follow such forms, and a path through them could be lower."]}, "warnings_in_any_run_including_those_set_aside": {"cutoff_below_recommended": "The cutoff of 420 eV is below the recommended 500 eV.", "neb_end_point": "The first end point is at least 1.138 eV higher than another geometry on the same side of the energy maximum, so the barrier from this end point is underestimated.", "neb_electronic_states": "The barrier may be based on energies from two different electronic states."}, "run_times": ["a stretch of the search, which is many r²SCAN relaxations and elastic bands, in our DFT code, 6 runs (95 atoms): 2,572 to 6,746 s each on 16 vCPUs (AMD EPYC).", "r²SCAN single point, at the higher cutoff and on the finer mesh, in our DFT code, 5 runs (95 atoms): 190 to 231 s each on 16 vCPUs (AMD EPYC)."]}